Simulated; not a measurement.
{"material": "amorphous Hf₅₆Al₄₄ oxide", "family": "amorphous high-κ oxides", "design": {"base": "Al", "second": "Hf", "second_percent": 56, "third": null, "third_percent": 0, "fourth": null, "fourth_percent": 0, "nitrogen": 0}, "nominal_atomic_percent": {"Al": 15.83, "Hf": 20.14, "O": 64.03}, "method": "The learned potential PET-MAD-S 1.6 cooled 6 melts of about 101 atoms (starting temperature 4000 to 4400 K) at 89 to 97 K/ps, with its pressure corrected to DFT's, to 45% of their starting temperature, and then to 300 K in a few ps. r²SCAN+rVV10 then relaxed each glass's atoms and volume at 0 K. Springs kept the hot anions from pairing. So fast a quench leaves more disorder than a real glass has, and the composition may really crystallise or unmix. VASP then calculated the cells in r²SCAN+rVV10 at one k-point, without spin. A cell counts as relaxed if no force is over 0.15 eV/Å. A learned potential proposes how the ions follow a strain or a field, and directions in which it slides are pinned. That can leave one cell's modulus a fifth too high. The moduli are Voigt's averages, an upper bound. Neighbours are counted within 1.32 times the cation's usual distance to its three nearest anions, and their means are over the cations. The mean bond length averages each kind of bond's median. The formation energy is from the elements' crystals and molecules, whose runs had their own cutoff and k-meshes, with no correction. The electrons' responses are plain r²SCAN's. The spectrum is of independent electrons on a finer mesh, with the empty bands raised by HSE06's shift. Tauc's line is fitted where α is 30,000 to 200,000 per cm, and no gap is given where it ends well below the cells' lowest transitions. The index is at 633 nm, from ε∞ in a finite field, with that spectrum's dispersion.", "check_against_measurements": {"summary": "Against measurements on dense films and bulk glasses of oxides and oxynitrides, this method's mean error, and its root-mean-square error in a change, were: density 1% low and 5% (45 cases); Young's modulus 18% low and 21% (29 cases); index 1% high and 3% (34 cases); dielectric constant κ 3% low and 37% (76 cases); Tauc gap 13% low and 23% (31 cases, and 1 with no value). Over amorphous materials of all sorts, they were 1% high and 2% for 50 bond lengths, and 1% high and 13% for 53 coordination numbers. No formation energy or thermal conductivity was compared.", "properties": {"density": {"bar": "met", "least_change_taken_as_resolved": "12%"}, "Young's modulus": {"bar": "missed, with an error in a change of 21% (23% among films), against a bar of 11% and 64% for predicting no change", "least_change_taken_as_resolved": "26%"}, "refractive index": {"bar": "missed, with an error in a change of 4.1% among films, against a bar of 3.5% and 19% for predicting no change", "least_change_taken_as_resolved": "7%"}, "dielectric constant κ": {"bar": "missed, with an error in a change of 37% (45% among films), against a bar of 15% and 90% for predicting no change", "least_change_taken_as_resolved": "57%"}, "Tauc gap": {"bar": "missed, with an error in a change of 23%, against a bar of 9% and 39% for predicting no change", "least_change_taken_as_resolved": "26%"}, "mean bond length": {"bar": "missed, with an error in a change of 2.7% among films, against a bar of 2% and 22% for predicting no change", "least_change_taken_as_resolved": "4%"}, "mean coordination number": {"bar": "missed, with an error in a change of 13% (15% among films), against a bar of 10% and 69% for predicting no change", "least_change_taken_as_resolved": "17%"}}}, "density_g_per_cm3": {"mean": 7.321, "standard_error": 0.069, "cells": 6}, "youngs_modulus_gpa": {"mean": 157.344, "standard_error": 7.506, "cells": 6}, "refractive_index": {"mean": 1.956, "standard_error": 0.009, "cells": 4}, "static_dielectric_constant": {"mean": 15.357, "standard_error": 0.536, "cells": 4}, "tauc_gap_ev": {"mean": 5.683, "standard_error": 0.062, "cells": 4}, "mean_coordination": {"mean": 5.688, "standard_error": 0.058, "cells": 6}, "mean_bond_length_angstrom": {"mean": 2.001, "standard_error": 0.004, "cells": 6}, "formation_energy_ev_per_atom": {"mean": -3.524, "standard_error": 0.005, "cells": 6}, "reuss_lower_bound_on_youngs_modulus_gpa": 142.612, "neighbours": {"Al": {"O": {"number": 4.656, "median_distance_angstrom": 1.813}}, "Hf": {"O": {"number": 6.5, "median_distance_angstrom": 2.107}}, "O": {"Al": {"number": 1.152, "median_distance_angstrom": 1.813}, "Hf": {"number": 2.044, "median_distance_angstrom": 2.107}}}, "spectrum": {"note": "Near and below the gap it includes the defect states that so fast a quench leaves.", "photon_energy_ev": [4.7, 5.2, 5.7, 6.2, 6.7, 7.2, 7.7, 8.2, 8.7], "epsilon_2": [0.0, 0.0, 0.042, 0.306, 1.059, 2.12, 3.186, 3.771, 4.136]}, "notes_on_the_results": {"remarks": ["HSE06's highest filled and lowest empty levels at Γ, which may be a defect's, lie 5.41, 5.35, 5.43, 5.70 eV apart in the cells. It puts the six levels on each side of the gap 1.13 eV further apart, on average, than r²SCAN does.", "Tauc's line is fitted to the cells' mean r²SCAN spectrum of independent electrons, raised by that much, where α is 30,000 to 200,000 cm⁻¹. α first reaches 10,000 cm⁻¹ at 5.80 eV and 100,000 cm⁻¹ at 6.55 eV.", "The cells' own indices are 1.980, 1.946, 1.942, 1.958, and those cells' mean density is 7.341 g/cm³."]}, "run_times": ["melt and quench on the learned potential PET-MAD-S 1.6, 6 runs (100 to 103 atoms): 4,019 to 4,903 s each on 4 vCPUs (Intel Xeon).", "r²SCAN+rVV10 relaxation in VASP, 6 runs (100 to 103 atoms): 232 to 485 s each on 16 vCPUs (AMD EPYC, Intel Xeon).", "r²SCAN response to a field in VASP, 4 runs (100 to 103 atoms): 766 to 1,653 s each on 16 vCPUs (AMD EPYC, Intel Xeon).", "r²SCAN+rVV10 force constants in VASP, 4 runs (100 to 103 atoms): 515 to 827 s each on 16 vCPUs (AMD EPYC, Intel Xeon).", "r²SCAN+rVV10 elastic constants in VASP, 6 runs (100 to 103 atoms): 650 to 1,843 s each on 16 vCPUs (AMD EPYC, Intel Xeon).", "HSE06 levels in VASP, 4 runs (100 to 103 atoms): 132 to 432 s each on 16 vCPUs (AMD EPYC, Intel Xeon).", "r²SCAN optical spectrum in VASP, 4 runs (100 to 103 atoms): 606 to 809 s each on 16 vCPUs (AMD EPYC)."]}